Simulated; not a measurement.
{"formula": "SrCa4O5", "space_group": "C2/m", "property": "point defect", "of": {"defect": "O vacancy", "site": ["O", "2c", 0, 0, 0.5]}, "method": {"name": "HSE06 supercell at one k-point, with the atoms held where r²SCAN left them after a search in PBEsol, and corrected for its size", "program": "VASP 6.6.1, with our DFT code for the band gap and the permittivities, and pydefect 0.10.1 for the correction", "known_error": "Seven anion vacancies' levels were 0.5 eV from measured ones on average."}, "notes": ["The remaining notes are on the crystal's structure and ground state.", "The gap in r²SCAN is typically 20 to 30% too narrow, by our tests."], "caution": "Some of these results are doubtful; see the notes after them.", "values": {"host_band_gap_eV": 5.16, "stable_charges": [2, 1, 0], "further_charges_may_be_stable": true, "transition_levels": [{"charges": "+2/+1", "above_valence_band_eV": 2.31, "below_conduction_band_eV": 2.85}, {"charges": "+1/0", "above_valence_band_eV": 3.86, "below_conduction_band_eV": 1.31}]}, "structure": {"cell": {"a": 11.429, "b": 3.44, "c": 8.452, "beta": 119.49}, "sites": [["Sr", "2a", 0, 0, 0], ["Ca", "4i", 0.1979, 0, 0.7962], ["Ca", "4i", 0.399, 0, 0.5952], ["O", "2c", 0, 0, 0.5], ["O", "4i", 0.2039, 0, 0.3082], ["O", "4i", 0.3951, 0, 0.1074]], "relaxed_in": "r²SCAN", "starting_structure": "a calculated one from the Alexandria database"}, "ground_state": {"method": "r²SCAN", "program": "our DFT code", "energy_above_hull_meV_per_atom": 20, "magnetic_order": "none"}, "notes_on_the_results": {"notes": ["Charges from +2 to 0 were calculated, in a supercell of 80 atoms whose images lie 10.9 Å apart. There, at one mean-value k-point, away from Γ, VASP relaxed seven defect structures with PBEsol, and then, with r²SCAN, the best at each charge that the defect held. A relaxation stops, often at its first step in the second functional, once it is predicted to gain under 4 meV more in the first or 8 meV in the second, and that gain is counted. One that runs out of steps may have up to 50 meV left. The size correction (after Kumagai and Oba) uses a static permittivity of 15.0 to 16.1 by axis. Of three sites it is on the one that is lowest at a charge of +2, by 0.03 and 0.04 eV in PBEsol. Its other charges were started only there, and on another site its levels may differ.", "VASP then ran HSE06 on three of the defect's structures and on the perfect cell, with the atoms held. Those are the states that were stable in r²SCAN or might become so, and the hybrid hasn't tested any other charge. The valence-band top is the perfect cell's highest level, moved by r²SCAN's step from its k-point to the true top, and the gap of 5.2 eV is HSE06's by our DFT code.", "As the Fermi level rises through the gap, the defect's charge goes from +2 to +1, then 0. (+2/+1) lies 2.31 eV above the valence-band top and 2.85 eV below the conduction-band bottom. (+1/0) lies 3.86 eV above the valence-band top and 1.31 eV below the conduction-band bottom. No negative state was found to be stable in the gap.", "Counting from the valence-band top, the study from r²SCAN's energies, in the same gap, has (+2/+1) at 2.29 eV; (+1/0) at 3.93 eV.", "At a charge of +2, its 6 nearest Ca (at first 2.42 Å away) move about 0.2 Å outwards. At a charge of +1, with one unpaired electron and 69% of the atoms' spin on six Ca, its 6 nearest Ca (at first 2.42 Å away) move about 0.1 Å outwards. At a charge of 0, its 6 nearest Ca (at first 2.42 Å away) move about 0.05 Å outwards.", "No run was made at a negative charge, since the search stops where PBEsol shows no level of the defect's own for more electrons, so such a state isn't ruled out.", "HSE06 often makes so wide a gap too narrow, by a few tenths of an eV or, in the widest, by over 2 eV, so levels may lie further from one edge or both than is given, and one just inside the true gap may be missed."]}, "run_times": {"this_property": ["Our DFT code, r²SCAN single point (10 atoms, 81 k-points): 8 s on 4 vCPUs (AMD EPYC).", "Our DFT code, HSE06 single point (10 atoms, 36 k-points): 27 s on 16 vCPUs (AMD EPYC).", "Our DFT code, r²SCAN single point with band energies (10 atoms, 144 k-points, bands at 4 k-points): 10 s on 4 vCPUs (AMD EPYC).", "Our DFT code, r²SCAN DFPT Γ-point phonons, permittivity and Born charges with their ground state (10 atoms, 81 k-points, further k-points of its own for the field's response): 19 s on 16 vCPUs (AMD EPYC).", "pydefect, finite-size charge corrections, 9 runs: 2 to 3 s each on 4 vCPUs, summing to 19 s.", "Its runs, timed or not, include those on the perfect crystal, and the semilocal search for the defect's structures."]}}